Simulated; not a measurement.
{"material": "amorphous SiO₂/largely crystalline HfO₂ with an oxide layer of 50% Ca and 50% V", "family": "dipole layers between amorphous silica and largely crystalline hafnia", "design": {"dopant": "V", "codopant": "Ca", "share": 50}, "added_cations_1e14_per_cm2": {"Ca": 3.63, "V": 3.63}, "method": "Learned potentials made this structure. NEP89 quenched the two films, and PET-MAD relaxed them, and then, with every mass set to 25 u, melted the middle of the stack at 5000 K, held it at 3200 K for 4.5 ps, cooled it to 1400 K in 9 ps and then to 100 K, and relaxed it. r²SCAN at 500 eV (PAW, Γ point, dipole correction) then relaxed it for up to 12 steps, towards 0.12 eV/Å. Atoms tagged 0 stayed where the potentials put them, and those tagged 2 moved as one body. The undoped stacks' and crystalline oxides' values were calculated beforehand in the DFT code, with the same PAW files. A threshold shift is the vacuum step of a blank, which is the same stack with a layer of HfO₂, less this stack's.", "check_against_measurements": "This method missed its check: for six elements, differences between mean shifts were 0.32 V off, where 0.25 was allowed and predicting no change gives 0.44. That supports a large change's direction, and not its size. The other quantities are unchecked. No measured shift was compared for Ca. No measured shift was compared for V.", "limits": "There is no silicon channel, gate metal or fixed charge, and the layer was put at the interface by hand. The potentials have no explicit long-range electrostatics. PET-MAD's energies favour large dipoles more than r²SCAN's do, so it probably exaggerates differences between layers. The slab's free faces can set its gap. The melt's height is fixed by an assumed volume for each oxide, which the added thickness mostly repeats.", "note": "This is one small glass. Its step scatters from glass to glass by 0.6 to 1.2 V, depending on the layer, so only the mean of many is a prediction. A state's shares are as the DFT code divides it among the atoms, and another division would give other shares.", "zero_of_the_shifts": "The blank only adds HfO₂ to HfO₂, which should shift nothing, yet its vacuum step lies 0.26 ± 0.05 V from that of the stack with no layer, for an unknown cause. So the zero of these shifts is unsure by about that much, and those from the blank were mostly more negative than the measured ones.", "threshold_shift_of_all_cells_V": {"mean": -0.454, "standard_error": 0.074, "cells": 126, "mean_from_the_stack_with_no_layer": -0.197}, "r2SCAN": {"vacuum_step_hafnia_less_silica_eV": -1.336, "slab_gap_eV": 2.031, "highest_filled_state_shares": {"O": 0.94, "Si": 0.03, "Hf": 0.01, "V": 0.0, "Ca": 0.02}, "lowest_empty_state_shares": {"O": 0.26, "Si": 0.01, "Hf": 0.01, "V": 0.71, "Ca": 0.01}, "threshold_shift_V": -0.488, "largest_force_left_eV_per_angstrom": 0.107, "dopants": {"Ca": {"effective_coordination_number": 5.4, "oxygen_bond_angstrom": 2.364, "share_of_its_oxygens_on_Si": 0.29, "share_of_its_oxygens_on_Hf": 0.48}, "V": {"effective_coordination_number": 3.92, "oxygen_bond_angstrom": 1.729, "share_of_its_oxygens_on_Si": 0.22, "share_of_its_oxygens_on_Hf": 0.56}}, "Si_O_Si_bridges": 44, "oxygens_on_one_Si": 8, "O_O_bonds": 0}, "structure_from_the_learned_potentials": {"cell_angstrom": [10.5, 10.5, 29.0], "elements": "O Si O O O O O O Si Si O O O Si O O O Si O O Si O O O Si Si O Si Si Si Si O O O O O O Si Si O Si O Si O O O O O Si Si O O O Si O O O Si O O Si O Si O O Si Si O O O O O Hf O O O Hf O O O O O O O O O Hf O Hf O O O O O O O Hf O O O O O Hf O Hf O O O Hf O Hf Hf Hf O O O Hf O Hf Hf O O O Hf Hf O Hf O Hf O O Hf O O O Hf O Hf Hf Hf O Hf O O V Ca Ca O Ca O O O O O O O O O O V O Ca V O O V", "tags": "1100001100011111010100011011000110001000100101011100010010010101011010002121112222112222121221221112211112122222121211112112212221221111121221111111111111111111111111", "positions_angstrom": [[9.531, 4.049, 12.07], [0.662, 1.281, 9.241], [7.84, 9.416, 5.639], [8.157, 5.403, 7.429], [1.144, 0.239, 5.886], [3.814, 4.537, 5.627], [6.66, 8.958, 10.49], [7.172, 0.79, 9.413], [5.002, 1.686, 6.162], [2.759, 5.348, 6.589], [5.724, 2.92, 5.416], [5.455, 2.304, 10.422], [4.639, 10.477, 9.691], [5.957, 8.944, 11.976], [7.293, 5.575, 11.678], [4.883, 4.75, 12.431], [7.448, 3.324, 8.937], [8.861, 5.389, 11.362], [1.737, 1.59, 8.008], [1.275, 0.419, 10.52], [8.158, 5.497, 5.801], [0.932, 2.723, 5.688], [3.029, 6.828, 6.008], [9.14, 5.14, 9.779], [10.269, 8.183, 11.657], [9.995, 9.21, 8.692], [9.94, 8.494, 10.116], [0.449, 3.486, 11.328], [6.322, 9.556, 6.205], [4.019, 7.942, 6.623], [8.679, 4.283, 8.479], [5.26, 5.712, 10.0], [9.631, 6.705, 11.94], [1.177, 5.092, 6.488], [6.14, 9.698, 7.823], [0.122, 8.522, 5.643], [5.095, 10.356, 12.106], [4.744, 5.787, 8.485], [5.435, 4.437, 5.87], [9.903, 0.354, 8.741], [5.689, 5.843, 11.576], [5.652, 0.36, 5.545], [0.051, 3.935, 6.266], [4.394, 2.36, 13.98], [9.838, 3.474, 7.661], [3.259, 1.663, 11.456], [8.956, 8.503, 7.679], [0.856, 2.254, 12.402], [1.849, 1.033, 11.921], [6.355, 2.155, 9.05], [4.578, 7.365, 8.06], [5.369, 8.294, 5.792], [9.338, 4.465, 5.312], [4.468, 4.023, 13.903], [8.583, 6.984, 5.401], [2.973, 9.179, 6.533], [0.16, 2.658, 9.948], [1.333, 9.26, 6.49], [5.412, 1.902, 7.707], [1.474, 4.655, 11.294], [9.041, 8.372, 6.057], [6.956, 9.155, 13.258], [1.845, 1.586, 6.388], [6.645, 3.201, 17.161], [5.596, 4.886, 7.432], [4.618, 0.994, 10.973], [6.175, 10.012, 9.352], [3.397, 1.702, 5.979], [1.298, 8.177, 12.184], [3.217, 5.222, 8.172], [0.969, 8.95, 8.046], [6.674, 5.241, 5.172], [6.351, 7.853, 23.402], [9.575, 9.43, 12.47], [10.307, 6.115, 23.776], [9.939, 2.736, 16.794], [8.335, 2.512, 18.029], [9.344, 2.478, 20.011], [2.249, 9.611, 23.823], [5.054, 9.602, 23.772], [2.568, 4.356, 21.999], [10.348, 4.367, 21.812], [9.883, 7.976, 18.195], [1.315, 3.238, 19.219], [2.25, 6.105, 23.817], [7.823, 0.857, 22.011], [6.349, 0.854, 23.399], [7.495, 9.607, 23.828], [10.25, 4.428, 19.696], [10.354, 0.858, 21.815], [8.675, 9.715, 15.205], [10.3, 2.618, 23.766], [2.573, 0.856, 22.008], [10.344, 5.483, 17.668], [5.104, 7.848, 21.814], [7.826, 7.861, 22.018], [0.451, 7.661, 19.842], [6.658, 1.214, 18.778], [3.079, 4.634, 14.325], [5.097, 4.353, 21.806], [2.243, 2.61, 23.818], [8.573, 1.276, 13.558], [5.04, 2.435, 18.248], [8.929, 9.685, 20.182], [1.446, 2.393, 17.185], [10.356, 7.872, 21.823], [4.996, 6.994, 16.145], [7.82, 4.362, 22.006], [3.688, 6.105, 22.289], [7.491, 2.607, 23.817], [8.938, 6.111, 22.302], [1.1, 4.359, 23.395], [3.444, 0.971, 15.045], [5.103, 0.849, 21.811], [9.029, 0.545, 18.18], [5.053, 6.098, 23.768], [5.216, 7.637, 19.616], [8.447, 4.43, 18.678], [8.467, 6.484, 18.14], [5.935, 5.265, 16.604], [5.048, 2.606, 23.764], [7.68, 6.273, 16.335], [1.38, 5.853, 19.795], [1.106, 7.861, 23.406], [1.1, 0.86, 23.4], [3.928, 6.172, 20.179], [3.689, 9.606, 22.294], [7.496, 6.104, 23.826], [8.933, 2.611, 22.292], [0.522, 5.194, 15.032], [10.305, 9.619, 23.786], [3.684, 2.607, 22.288], [6.289, 9.39, 20.052], [4.028, 8.487, 18.33], [6.528, 6.5, 18.747], [3.564, 8.361, 16.386], [2.208, 4.433, 17.236], [6.346, 4.355, 23.394], [10.468, 0.546, 19.686], [8.942, 9.611, 22.306], [2.574, 7.858, 22.01], [3.007, 4.568, 19.302], [3.907, 2.812, 19.9], [9.294, 6.295, 20.179], [7.472, 10.059, 19.031], [0.013, 9.537, 16.657], [1.907, 5.89, 13.05], [2.127, 9.774, 15.595], [10.216, 2.956, 14.416], [1.098, 0.676, 18.024], [2.174, 0.094, 13.201], [3.667, 1.773, 16.98], [1.17, 9.47, 20.026], [7.355, 9.001, 17.76], [5.697, 4.458, 14.881], [1.847, 7.171, 16.781], [4.609, 4.444, 18.018], [0.342, 8.248, 14.633], [2.937, 7.746, 14.26], [1.704, 8.843, 13.972], [1.631, 1.951, 15.275], [6.677, 8.457, 15.578], [1.134, 5.623, 16.533], [5.377, 7.409, 12.094], [4.7, 9.875, 15.58], [8.464, 10.147, 13.611]]}, "structure_after_r2SCAN": {"cell_angstrom": [10.5, 10.5, 29.0], "elements": "O Si O O O O O O Si Si O O O Si O O O Si O O Si O O O Si Si O Si Si Si Si O O O O O O Si Si O Si O Si O O O O O Si Si O O O Si O O O Si O O Si O Si O O Si Si O O O O O Hf O O O Hf O O O O O O O O O Hf O Hf O O O O O O O Hf O O O O O Hf O Hf O O O Hf O Hf Hf Hf O O O Hf O Hf Hf O O O Hf Hf O Hf O Hf O O Hf O O O Hf O Hf Hf Hf O Hf O O V Ca Ca O Ca O O O O O O O O O O V O Ca V O O V", "tags": "1100001100011111010100011011000110001000100101011100010010010101011010002121112222112222121221221112211112122222121211112112212221221111121221111111111111111111111111", "positions_angstrom": [[9.506, 4.041, 12.043], [0.656, 1.284, 9.226], [7.84, 9.416, 5.639], [8.157, 5.403, 7.429], [1.144, 0.239, 5.886], [3.814, 4.537, 5.627], [6.603, 8.94, 10.46], [7.163, 0.787, 9.417], [5.002, 1.686, 6.162], [2.759, 5.348, 6.589], [5.724, 2.92, 5.416], [5.461, 2.306, 10.423], [4.618, 10.506, 9.661], [5.9, 8.934, 11.938], [7.258, 5.537, 11.712], [4.797, 4.752, 12.371], [7.448, 3.324, 8.937], [8.826, 5.389, 11.361], [1.737, 1.59, 8.008], [1.273, 0.416, 10.489], [8.158, 5.497, 5.801], [0.932, 2.723, 5.688], [3.029, 6.828, 6.008], [9.113, 5.15, 9.78], [10.242, 8.172, 11.636], [9.995, 9.21, 8.692], [9.911, 8.472, 10.097], [0.424, 3.487, 11.293], [6.322, 9.556, 6.205], [4.019, 7.942, 6.623], [8.679, 4.283, 8.479], [5.282, 5.71, 9.983], [9.564, 6.719, 11.942], [1.177, 5.092, 6.488], [6.14, 9.698, 7.823], [0.122, 8.522, 5.643], [5.042, 10.347, 12.075], [4.744, 5.787, 8.485], [5.435, 4.437, 5.87], [9.903, 0.354, 8.741], [5.662, 5.832, 11.563], [5.652, 0.36, 5.545], [0.051, 3.935, 6.266], [4.364, 2.349, 13.907], [9.838, 3.474, 7.661], [3.235, 1.698, 11.412], [8.956, 8.503, 7.679], [0.836, 2.258, 12.358], [1.836, 1.047, 11.878], [6.355, 2.156, 9.048], [4.578, 7.365, 8.06], [5.369, 8.294, 5.792], [9.338, 4.465, 5.312], [4.446, 4.006, 13.853], [8.583, 6.984, 5.401], [2.973, 9.179, 6.533], [0.129, 2.655, 9.924], [1.333, 9.26, 6.49], [5.412, 1.902, 7.707], [1.43, 4.668, 11.247], [9.041, 8.372, 6.057], [6.948, 9.152, 13.175], [1.845, 1.586, 6.388], [6.53, 3.184, 17.045], [5.596, 4.886, 7.432], [4.592, 1.011, 10.952], [6.151, 10.022, 9.343], [3.397, 1.702, 5.979], [1.281, 8.143, 12.119], [3.217, 5.222, 8.172], [0.969, 8.95, 8.046], [6.674, 5.241, 5.172], [6.222, 7.853, 23.239], [9.589, 9.452, 12.436], [10.178, 6.114, 23.613], [9.843, 2.736, 16.647], [8.233, 2.501, 17.878], [9.212, 2.479, 19.85], [2.12, 9.61, 23.66], [4.925, 9.602, 23.609], [2.438, 4.355, 21.836], [10.219, 4.366, 21.649], [9.819, 7.978, 18.044], [1.193, 3.224, 19.082], [2.12, 6.104, 23.654], [7.694, 0.856, 21.848], [6.22, 0.853, 23.236], [7.366, 9.606, 23.666], [10.135, 4.427, 19.539], [10.225, 0.857, 21.652], [8.622, 9.763, 15.128], [10.17, 2.617, 23.603], [2.444, 0.855, 21.845], [10.249, 5.497, 17.502], [4.975, 7.847, 21.651], [7.697, 7.86, 21.855], [0.363, 7.659, 19.701], [6.561, 1.166, 18.602], [3.079, 4.627, 14.326], [4.968, 4.352, 21.643], [2.114, 2.609, 23.655], [8.507, 1.297, 13.436], [4.936, 2.418, 18.142], [8.836, 9.686, 20.023], [1.35, 2.397, 17.041], [10.227, 7.871, 21.66], [4.92, 6.98, 16.047], [7.691, 4.361, 21.843], [3.558, 6.104, 22.126], [7.361, 2.606, 23.654], [8.809, 6.11, 22.139], [0.97, 4.358, 23.233], [3.386, 0.959, 14.952], [4.974, 0.849, 21.648], [8.942, 0.534, 18.027], [4.923, 6.098, 23.605], [5.135, 7.617, 19.478], [8.354, 4.433, 18.497], [8.383, 6.51, 17.988], [5.864, 5.25, 16.515], [4.919, 2.605, 23.602], [7.591, 6.283, 16.192], [1.267, 5.841, 19.657], [0.976, 7.86, 23.243], [0.971, 0.859, 23.237], [3.823, 6.171, 20.016], [3.56, 9.606, 22.131], [7.366, 6.103, 23.664], [8.804, 2.61, 22.129], [0.5, 5.205, 14.889], [10.176, 9.618, 23.624], [3.555, 2.606, 22.125], [6.236, 9.352, 19.902], [3.953, 8.526, 18.238], [6.425, 6.469, 18.584], [3.517, 8.358, 16.296], [2.115, 4.431, 17.114], [6.216, 4.354, 23.231], [10.381, 0.556, 19.536], [8.813, 9.61, 22.143], [2.445, 7.858, 21.848], [2.898, 4.554, 19.18], [3.774, 2.784, 19.772], [9.184, 6.301, 20.013], [7.396, 10.036, 18.865], [-0.042, 9.544, 16.541], [1.983, 5.874, 12.976], [2.069, 9.764, 15.503], [10.128, 2.973, 14.305], [1.014, 0.688, 17.881], [2.159, 0.072, 13.124], [3.567, 1.774, 16.868], [1.059, 9.475, 19.878], [7.31, 8.947, 17.607], [5.714, 4.454, 14.766], [1.797, 7.173, 16.692], [4.504, 4.418, 17.904], [0.3, 8.221, 14.553], [2.91, 7.741, 14.179], [1.666, 8.826, 13.901], [1.548, 1.918, 15.144], [6.632, 8.413, 15.451], [1.07, 5.636, 16.407], [5.338, 7.396, 12.078], [4.642, 9.864, 15.479], [8.431, 10.171, 13.53]]}, "run_times": ["melt and quench of 2 cells with the learned potential PET-MAD, 64 runs (166 atoms): 2,355 to 5,177 s each on 4 vCPUs (AMD EPYC, Intel Xeon).", "r²SCAN relaxation, 128 runs (166 atoms): 123 to 894 s each on 16 vCPUs (AMD EPYC, Intel Xeon).", "HSE06 single point, 4 runs (166 atoms): 862 to 1,132 s each on 16 vCPUs (Intel Xeon)."]}